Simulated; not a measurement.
{"formula": "Ga2Ti7O6", "space_group": "C2/m", "property": "plasma frequency and Fermi velocity", "method": {"name": "r²SCAN", "program": "The DFT code and BoltzTraP2 26.3.1", "known_error": "In our tests on 28 metals, its plasma frequencies missed the measured ones by 13% in the median and were mostly too high, most of all in the magnets Fe and FeSn, at 1.7 and 2.6 times the measured."}, "notes": ["BoltzTraP2 interpolated the bands from 343 irreducible k-points. The sums over the Fermi surface are at 300 K, without spin–orbit coupling. The plasma frequency is Drude's, unscreened. All electrons are taken to have one mean free path λ, which isn't calculated. Correlations that make electrons heavier are left out."], "values": {"plasma_frequency_eV": 1.91, "rms_fermi_velocity_1e5_m_per_s": 2.24, "resistivity_times_mean_free_path_1e-16_ohm_m2": 32.1, "lowest_plasma_frequency_eV": 1.03, "highest_plasma_frequency_eV": 2.48, "resistivity_times_mean_free_path_along_best_axis_1e-16_ohm_m2": 19.0, "resistivity_times_mean_free_path_along_worst_axis_1e-16_ohm_m2": 92.7}, "structure": {"cell": {"a": 17.242, "b": 2.964, "c": 7.214, "beta": 105.86}, "sites": [["Ga", "4i", 0.0619, 0, 0.6874], ["Ti", "2a", 0, 0, 0], ["Ti", "4i", 0.2101, 0, 0.6542], ["Ti", "4i", 0.3385, 0, 0.0394], ["Ti", "4i", 0.4259, 0, 0.6195], ["O", "4i", 0.2343, 0, 0.1475], ["O", "4i", 0.3108, 0, 0.5414], ["O", "4i", 0.4193, 0, 0.883]], "relaxed_in": "r²SCAN", "starting_structure": "a calculated one from the Open Quantum Materials Database"}, "ground_state": {"method": "r²SCAN", "program": "dft", "energy_above_hull_meV_per_atom": 0, "magnetic_order": "none"}, "notes_on_the_results": {"notes": ["The plasma frequency is 2.48 eV along b, 1.92 at 29° from the normal to the ab plane and 1.03 at 29° from a, with a root mean square of 1.91.", "The resistivity times λ is 19.0 × 10⁻¹⁶ Ω m² along b, 33.4 at 27° from the normal to the ab plane and 92.7 at 27° from a, with a harmonic mean of 32.1."]}, "run_times": {"this_property": ["r²SCAN single point with band energies, 3 runs (15 atoms, 320 k-points): from 15 s (bands at 138 k-points) to 21 s (bands at 343 k-points) on 16 vCPUs (AMD EPYC), summing to 53 s.", "BoltzTraP2, band interpolation and Boltzmann transport, 2 runs (15 atoms, 6 bands): 2 s (343 irreducible k-points) and 3 s (138 irreducible k-points) on 4 vCPUs (AMD EPYC).", "Together these used 14 vCPU-minutes."]}}